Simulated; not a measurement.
{"formula": "LaCu2Sb2O4Se2", "space_group": "I4/mmm", "property": "magnetic ground state among collinear orders", "method": {"name": "r²SCAN+rVV10", "program": "dft", "known_error": "On oxides and halides that come out as metals without a U in our tests, it told rightly whether a magnet has a net moment or is an antiferromagnet in 25 of 44, and gave moments to 32 of 38 that have no magnetic order. Its competing phases and elements may have used any of our builds. Put on one zero, their energies agreed within 0.13 meV per atom in nine of ten, but about one magnetic run in fifty ended in another state."}, "notes": ["The values leave out spin–orbit coupling."], "values": {"magnetic_order": "none", "kind_of_order_is_decided_in_this_method": true, "net_moment_μB_per_formula_unit": 0.0}, "structure": {"cell": {"a": 3.844, "c": 24.714}, "sites": [["La", "2a", 0, 0, 0], ["Cu", "4d", 0, 0.5, 0.25], ["Sb", "4e", 0, 0, 0.3963], ["O", "8g", 0, 0.5, 0.0629], ["Se", "4e", 0, 0, 0.1891]], "relaxed_in": "r²SCAN+rVV10", "starting_structure": "a calculated one from the Open Quantum Materials Database"}, "ground_state": {"method": "r²SCAN+rVV10", "program": "dft", "energy_above_hull_meV_per_atom": 40}, "notes_on_the_results": {"notes": ["No lower state came from starting with parallel or opposed spins."]}}